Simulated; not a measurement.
{"formula": "Na3LaI6", "space_group": "C2", "property": "electric field gradients and quadrupole couplings", "method": {"name": "r²SCAN+rVV10", "program": "dft", "known_error": "In our tests on 74 crystals, 83 quadrupole couplings of various elements lay typically 10% from the measured ones, and within 25% four times in five, though small ones can be far off."}, "notes": ["The gradients are for atoms at rest. Vzz is the tensor's principal value of largest size. A coupling is the size of eQVzz/h, for the isotope's tabulated quadrupole moment Q (Stone, IAEA, INDC(NDS)-0833, 2021). A site's number counts its element's sites in the structure's order.", "Spin–orbit coupling is left out, which can move the gradients at and beside I. In our tests it moved some heavy elements' by next to nothing, and Bi's in Bi₂Se₃ by over half.", "The remaining notes are on the crystal's structure and ground state.", "The gap of a halide in r²SCAN+rVV10 is typically 25 to 35% too narrow, by our tests.", "With spin–orbit coupling a gap in r²SCAN+rVV10 is usually too narrow, so it needn't be nearer the real one than the gap without."], "values": {"sites": {"Na1": {"Vzz_1e21_V_per_m2": -0.086, "asymmetry": 0.26, "isotope": "23Na", "quadrupole_coupling_size_MHz": 0.215, "highest_NQR_line_MHz": 0.109}, "Na2": {"Vzz_1e21_V_per_m2": 0.21, "asymmetry": 0.13, "isotope": "23Na", "quadrupole_coupling_size_MHz": 0.53, "highest_NQR_line_MHz": 0.266}, "Na3": {"Vzz_1e21_V_per_m2": -0.125, "asymmetry": 0.44, "isotope": "23Na", "quadrupole_coupling_size_MHz": 0.314, "highest_NQR_line_MHz": 0.162}, "La": {"Vzz_1e21_V_per_m2": -0.92, "asymmetry": 0.43, "isotope": "139La", "quadrupole_coupling_size_MHz": 4.58, "highest_NQR_line_MHz": 0.962}, "I1": {"Vzz_1e21_V_per_m2": -6.38, "asymmetry": 0.19, "Vzz_axis": "towards a neighbouring Na", "isotope": "127I", "quadrupole_coupling_size_MHz": 106, "highest_NQR_line_MHz": 31.6}, "I2": {"Vzz_1e21_V_per_m2": -5.83, "asymmetry": 0.11, "Vzz_axis": "towards a neighbouring Na", "isotope": "127I", "quadrupole_coupling_size_MHz": 96.9, "highest_NQR_line_MHz": 29.0}, "I3": {"Vzz_1e21_V_per_m2": 10.6, "asymmetry": 0.07, "Vzz_axis": "along its bonds to La and Na", "isotope": "127I", "quadrupole_coupling_size_MHz": 176, "highest_NQR_line_MHz": 52.7}}}, "structure": {"cell": {"a": 7.849, "b": 13.608, "c": 7.755, "beta": 109.94}, "sites": [["Na", "2a", 0, 0, 0], ["Na", "2a", 0, 0.3348, 0], ["Na", "2b", 0, 0.8348, 0.5], ["La", "2a", 0, 0.6662, 0], ["I", "4c", 0.2477, 0.8322, 0.2517], ["I", "4c", 0.2484, 0.6685, 0.7514], ["I", "4c", 0.2503, 0.5015, 0.2498]], "relaxed_in": "r²SCAN+rVV10", "starting_structure": "a calculated one, made by putting other elements into a structure from the Materials Project or the Crystallography Open Database and relaxing it with the learned potential PET-OMat"}, "ground_state": {"method": "r²SCAN+rVV10", "program": "dft", "energy_above_hull_meV_per_atom": 32, "magnetic_order": "none"}, "notes_on_the_results": {"notes": ["By Löwdin's projections, I1's p orbital along the axis of Vzz holds 1.88 electrons, and the two across it 1.81 each on average; I2's p orbital along the axis of Vzz holds 1.87 electrons, and the two across it 1.82 each on average; I3's p orbital along the axis of Vzz holds 1.77 electrons, and the two across it 1.87 each on average. These counts move charge from anions to cations, so they compare only between sites with like neighbours, and to about 0.03 electron. In our tests an imbalance of under 0.2 electron followed the gradient poorly."]}, "run_times": {"this_property": ["r²SCAN+rVV10 single point with electric field gradients (10 atoms, 108 k-points): 33 s on 16 vCPUs (Intel Xeon).", "r²SCAN+rVV10 single point (10 atoms, 108 k-points): 35 s on 16 vCPUs (Intel Xeon).", "Together these used 18 vCPU-minutes."]}}